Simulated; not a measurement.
{"formula": "PbMnO(BO3)", "space_group": "Pnma", "property": "lattice thermal conductivity", "of": {"temperature_K": 600}, "method": {"name": "the phonons' Boltzmann equation with three-phonon, four-phonon and isotope scattering but none by spins, and wave-like tunnelling between branches, on forces from r²SCAN+U", "program": "The DFT code, phono3py 4.13 and FourPhonon 1.3, with our own scripts for the force constants", "known_error": "In our test of r²SCAN near 300 K on 7 crystals with such strongly damped phonons, it was typically a factor of 1.4 from the measured value, and mostly too low. None of those was a metal or a magnet, or held hydrogen."}, "notes": ["The conductivity is a mean over directions, for the perfect lattice as it is at 0 K, whether or not that survives to this temperature.", "The force constants were fitted to the forces in 50 randomly displaced supercells, with Born charges found by perturbation theory with PBEsol+U, on the crystal as relaxed in that, with a U of 3.9 eV on Mn.", "The forces are those of the ferromagnetic state that was calculated, at 0 K. Heat that the spins carry is left out, and so is their scattering of phonons. That scattering would lower the lattice's part, above all where the spins are disordered. In our test at 300 K, MnF₂, MnO and MnTe, and NiO and Fe₂O₃ with a U, came out at 0.7 to 1.4 times their measured conductivities, but Cr₂O₃ at 3.4 times.", "The strongest bonds set the cubic forces' share, which says little of a loosely held atom.", "The carriers' medians are weighted by the heat that each mode carries, and that of the free path needn't be the product of the other two. These medians follow whichever modes still carry the heat, so more scattering can raise them.", "Branches are counted from the lowest at each wavevector.", "The phonons' mesh has 175 wavevectors, and a listed mode's share of the heat is that of all its equivalent wavevectors together. The modes nearest Γ also stand for the longer waves that the mesh misses, so their shares, and those of the lowest frequencies, depend on the mesh.", "Tunnelling between branches is in the conductivity, and is left out of the shares of the heat and of the medians.", "The heat capacity and the diffusivity too are the vibrations' alone.", "Wavevectors q are in the reciprocal axes of the conventional cell.", "The vibrations are calculated without spin–orbit coupling, which can shift them with such heavy atoms.", "The remaining notes are on the crystal's structure and ground state.", "In our tests on oxides, the gap in r²SCAN with a U missed measured ones by 0.5 eV on average, and was about as often too wide as too narrow.", "r²SCAN+U can choose the wrong magnetic order, or give one to a crystal that really has none."], "caution": "Some of these results are doubtful; see the notes after them.", "structure": {"cell": {"a": 6.81, "b": 5.972, "c": 8.599}, "sites": [["Pb", "4c", 0.0449, 0.25, 0.3523], ["Mn", "4a", 0, 0, 0], ["B", "4c", 0.2937, 0.25, 0.7628], ["O", "4c", 0.2136, 0.25, 0.9072], ["O", "4c", 0.3936, 0.25, 0.3957], ["O", "8d", 0.1631, 0.5484, 0.1889]], "relaxed_in": "r²SCAN+U (U = 1.7 eV on Mn)", "starting_structure": "a measured one from the Crystallography Open Database"}, "values": {"conductivity_W_per_m_K": 1.5, "conductivity_by_axis_W_per_m_K": {"a": 1.0, "b": 2.0, "c": 1.6}, "isotopically_pure_conductivity_W_per_m_K": 1.6, "conductivity_in_100_nm_grains_W_per_m_K": 1.4, "conductivity_by_axis_within_one_100_nm_grain_W_per_m_K": {"a": 0.94, "b": 1.8, "c": 1.4}, "frequency_below_which_heat_is_carried_in_100_nm_grains_cm-1": {"50%": 49, "90%": 314}, "percent_of_heat_by_the_lowest_three_branches_in_100_nm_grains": 53, "lattice_thermal_diffusivity_mm2_per_s": 0.52, "isochoric_heat_capacity_MJ_per_m3_K": 2.92, "heat_carriers": {"median_free_path_nm": 7.9, "median_speed_km_per_s": 1.8, "median_lifetime_ps": 4.7, "percent_of_heat_capacity_that_carries_half_the_heat": 0.9}, "frequency_below_which_heat_is_carried_cm-1": {"50%": 43, "90%": 282}, "percent_of_heat_by_frequency_cm-1": {"0 to 50": 58, "50 to 100": 18, "100 to 150": 6, "150 to 200": 3, "200 to 250": 3, "250 to 300": 3, "300 to 350": 2, "350 to 400": 1, "400 to 450": 1, "450 to 500": 0, "over 500": 5}, "percent_of_heat_by_branch": {"1": 21, "2": 24, "3": 14, "4": 2, "5": 3, "6": 1, "7 to 84": 35}, "modes_that_carry_the_most_heat": [{"branch": 2, "at": "q = (0, 1/7, 0)", "equivalent_wavevectors": 2, "frequency_cm-1": 27, "speed_km_per_s": 3.2, "lifetime_ps": 18, "percent_of_heat": 3.9}, {"branch": 3, "at": "q = (0, 0, 1/5)", "equivalent_wavevectors": 2, "frequency_cm-1": 35, "speed_km_per_s": 4.1, "lifetime_ps": 11, "percent_of_heat": 3.8}, {"branch": 2, "at": "q = (0, 0, 1/5)", "equivalent_wavevectors": 2, "frequency_cm-1": 24, "speed_km_per_s": 2.8, "lifetime_ps": 20, "percent_of_heat": 3.3}, {"branch": 3, "at": "q = (0, 1/7, 0)", "equivalent_wavevectors": 2, "frequency_cm-1": 36, "speed_km_per_s": 3.5, "lifetime_ps": 11, "percent_of_heat": 3.0}, {"branch": 2, "at": "q = (0, 1/7, 1/5)", "equivalent_wavevectors": 4, "frequency_cm-1": 27, "speed_km_per_s": 2.0, "lifetime_ps": 19, "percent_of_heat": 2.9}, {"branch": 1, "at": "q = (0, 1/7, 0)", "equivalent_wavevectors": 2, "frequency_cm-1": 17, "speed_km_per_s": 2.0, "lifetime_ps": 34, "percent_of_heat": 2.9}, {"branch": 2, "at": "q = (1/5, 0, 1/5)", "equivalent_wavevectors": 4, "frequency_cm-1": 30, "speed_km_per_s": 2.1, "lifetime_ps": 13, "percent_of_heat": 2.6}, {"branch": 1, "at": "q = (1/5, 1/7, 1/5)", "equivalent_wavevectors": 8, "frequency_cm-1": 25, "speed_km_per_s": 2.1, "lifetime_ps": 7.0, "percent_of_heat": 2.4}], "heat_capacity_weighted_anharmonic_linewidth_percent_of_frequency": 5.3, "cubic_forces_at_classical_thermal_displacements_percent_of_harmonic": 19, "four_phonon_percent_of_heat_carrying_phonons_scattering": 15, "tunnelling_percent_of_conductivity": 32}, "ground_state": {"method": "r²SCAN+U", "program": "dft", "energy_above_hull_meV_per_atom": 0, "magnetic_order": "ferromagnetic"}, "notes_on_the_results": {"notes": ["The conductivity would be 13% higher without four-phonon scattering, and 1% lower in the relaxation-time approximation.", "Our own correction for the longest sound waves, which phono3py's mesh samples poorly, gives 11% of the conductivity.", "The grains' walls are taken to scatter every phonon. The conductivity in grains includes 0.48 W/(m K) of tunnelling, which was calculated again with the walls' scattering added to the modes' widths. The values by axis within one grain include tunnelling.", "Tunnelling isn't calculated again for the mean values without four-phonon scattering and with one isotope of each element, but is held at 0.48 W/(m K).", "By the fitted force constants, the lowest optical mode at Γ is 47 cm⁻¹, moving the atoms mostly along b, with 95% of its kinetic energy on Pb; and the lowest mode of the waves that double the cell, at q = (0, 0, 1/2), is 39 cm⁻¹, moving the atoms mostly along a, with 84% of its kinetic energy on Pb. Under 40 cm⁻¹ the fit can be off by tens of cm⁻¹, and can hide a weak instability. A mode can be low because its atoms are heavy, so these shares needn't show which atom is held most loosely.", "At 600 K its phonons are strongly damped. Heat then also shifts their frequencies, which is left out, and can change the value by a third or more.", "A separate calculation of its harmonic spectrum, by frozen waves, found no imaginary mode at its own wavevectors.", "The remaining notes are on the crystal's structure and ground state.", "The gap depends on the magnetic order: on the k-points of the final runs in r²SCAN+U, an order with opposed spins at +3.9 meV per Mn has a gap about 0.4 eV wider than the given order's."]}, "run_times": {"this_property": ["Drawing of randomly displaced supercells: 3 s on 4 vCPUs (AMD EPYC).", "r²SCAN+U single point, 54 runs (spin-polarised): from 35 s (112 atoms, 4 k-points) to 3.1 min (140 atoms, 12 k-points) on 16 vCPUs (AMD EPYC), summing to 65 min.", "PBEsol+U single point, 2 runs (28 atoms, 36 k-points, spin-polarised): 13 to 21 s each on 4 vCPUs (AMD EPYC).", "PBEsol+U single point, 2 runs (28 atoms, spin-polarised): 14 s (120 k-points) and 22 s (192 k-points) on 16 vCPUs (AMD EPYC).", "PBEsol+U search for the lowest filling of the orbitals (28 atoms, 8 k-points, spin-polarised, light settings): 15 s on 4 vCPUs (AMD EPYC).", "PBEsol+U relaxation (28 atoms, 72 k-points, spin-polarised, 8 steps): 24 s on 16 vCPUs (AMD EPYC).", "PBEsol+U single point with band energies, 2 runs (28 atoms, 120 k-points, spin-polarised): 22 s (bands at 21 k-points) and 27 s (bands at 104 k-points) on 16 vCPUs (AMD EPYC).", "PBEsol+U DFPT permittivity and Born charges with their ground state (28 atoms, 72 k-points, further k-points of its own for the field's response, spin-polarised): 88 s on 16 vCPUs (AMD EPYC).", "phono3py and FourPhonon, phonon Boltzmann transport with three-phonon scattering and randomly sampled four-phonon processes, after a fit of force constants to given forces (28 atoms, 175 three-phonon q-points): 5.7 min on 16 vCPUs (AMD EPYC).", "Together these used 20 vCPU-hours."]}}